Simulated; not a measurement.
{"formula": "Ti6ZnIn", "space_group": "Pm-3", "property": "electric field gradients and quadrupole couplings", "method": {"name": "r²SCAN", "program": "dft", "known_error": "In our tests on 74 crystals, none a known magnet or with a U, 83 quadrupole couplings lay typically 10% from the measured ones, but small ones can be far off, and in four salts with nearly degenerate d orbitals Fe's Mössbauer splittings were mostly 1.6 to 3 times too large."}, "notes": ["The gradients are for atoms at rest. Vzz is the tensor's principal value of largest size. A coupling is the size of eQVzz/h, for the isotope's tabulated quadrupole moment Q (Stone, IAEA, INDC(NDS)-0833, 2021).", "Spin–orbit coupling is left out, which can move the gradients at and beside In. In our tests it moved some heavy elements' by next to nothing, and Bi's in Bi₂Se₃ by over half."], "caution": "Some of these results are doubtful; see the notes after them.", "values": {"sites": {"Ti": {"Vzz_1e21_V_per_m2": 3.58, "asymmetry": 0.14, "Vzz_axis": "along ⟨100⟩ (towards a neighbouring Ti)", "isotope": "49Ti", "quadrupole_coupling_size_MHz": 21.4, "highest_NQR_line_MHz": 4.58}, "Zn": {"Vzz_1e21_V_per_m2": 0.2, "asymmetry": 0.81, "isotope": "67Zn", "quadrupole_coupling_size_MHz": 0.584, "highest_NQR_line_MHz": 0.159}, "In": {"Vzz_1e21_V_per_m2": 0.06, "asymmetry": 0.38, "isotope": "115In", "quadrupole_coupling_size_MHz": 1.09, "highest_NQR_line_MHz": 0.18}}}, "structure": {"cell": {"a": 5.148}, "sites": [["Ti", "6f", 0.2447, 0, 0.5], ["Zn", "1a", 0, 0, 0], ["In", "1b", 0.5, 0.5, 0.5]], "relaxed_in": "r²SCAN", "starting_structure": "a calculated one from the Open Quantum Materials Database"}, "ground_state": {"method": "r²SCAN", "program": "dft", "energy_above_hull_meV_per_atom": 28, "magnetic_order": "antiferromagnetic"}, "notes_on_the_results": {"notes": ["Among the atoms of Ti, Vzz lies along 3 different directions.", "At Zn and In, a coarser mesh of k-points may change the gradient by up to a quarter, or by 0.04 × 10²¹ V/m² where it is small.", "The gradients are those of the magnetic state, whose order, uneven filling of the orbitals or slight distortion can give a site a gradient or an asymmetry that the structure's symmetry forbids. Where it makes a site's atoms differ, the largest is given. Vzz runs from +2.88 to +3.58 at Ti. An NQR line leaves out the hyperfine field of that order, which would split it.", "Where the asymmetry is near 1, Vzz's sign and axis say little.", "The remaining notes are on the crystal's structure and ground state.", "Only some starts reach its moments, and DFT often gives such a metal moments that the real one lacks, so this one's may not be real.", "In its magnetic order, a distortion strains the crystal by up to 0.2%, which is averaged out in the structure that is given."]}, "run_times": {"this_property": ["r²SCAN single point with electric field gradients, 2 runs (16 atoms, spin-polarised): 44 s (320 k-points) and 71 s (700 k-points) on 16 vCPUs (AMD EPYC)."]}}